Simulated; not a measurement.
{"formula": "Bi4Si3O12", "space_group": "I-43d", "property": "relaxed structure and ground state", "method": {"name": "r²SCAN", "program": "dft", "spin_orbit_shift_from": {"band gap": "r²SCAN+SOC", "formation energy": "r²SCAN+SOC"}, "in_general": "The crystal is relaxed with density functional theory in a plane-wave PAW code, using r²SCAN, a meta-GGA functional, with spin. DFT starts from a learned potential's guess (PET-MAD or PET-OMat) where that lies near the starting structure, and from the starting structure too where the guess goes far. A few collinear magnetic orders are tried wherever a moment survives, and the relaxation keeps the starting symmetry unless such an order lowers it. All this is at 0 K, for perfectly ordered crystals, without zero-point energy, spin–orbit coupling, a Hubbard U or long-range dispersion forces.", "caveats": ["The edges weren't searched for, so the gap with spin–orbit coupling may be narrower."]}, "structure": {"cell": {"a": 10.311}, "sites": [["Bi", "16c", 0.0839, 0.0839, 0.0839], ["Si", "12a", 0.375, 0, 0.25], ["O", "48e", 0.038, 0.1179, 0.6903]], "relaxed_in": "r²SCAN", "starting_structure": "a measured one from the Crystallography Open Database", "before_relaxation": {"space_group": "I-43d", "cell": {"a": 10.287}, "sites": [["Bi", "16c", 0.0849, 0.0849, 0.0849], ["Si", "12a", 0.375, 0, 0.25], ["O", "48e", 0.0389, 0.119, 0.691]]}}, "values": {"volume_Å3_per_atom": 14.42, "density_g_per_cm3": 6.74, "formation_energy_eV_per_atom": -2.179, "cohesive_energy_eV_per_atom": 5.19, "band_gap_eV": 4.57, "least_direct_gap_eV": 4.63, "formation_energy_with_spin_orbit_eV_per_atom": -2.073, "band_gap_with_spin_orbit_eV": 3.97, "magnetic_order": "none"}, "measured": ["Measured at an unlisted temperature: a = 10.287 Å (Zeitschrift für Kristallographie 212, 48, 1997; COD 9011510). The relaxed volume is 0.7% larger. In the measured cell, the relaxed fractional coordinates put every atom within 0.02 Å of its measured place."], "notes_on_the_results": {"notes": ["Relaxed Bi₄Si₃O₁₂: space group I-43d, 38 atoms in the primitive cell, 14.42 Å³ per atom, 6.74 g/cm³", "Neighbours: Bi has 6 O (3 at 2.18 and 3 at 2.60 Å). Si has 4 O at 1.63 Å [SiO₄ tetrahedron]. O has 1 Si at 1.63 Å and 2 Bi at 2.18 and 2.60 Å. The shortest Bi–Si distance is 3.56 Å and Bi–Bi 3.84 Å.", "Formation energy: −2.179 eV per atom, from rhombohedral Bi (space group R-3m), Si (space group Fd-3m) and O₂ molecules.", "Magnetism: no moments survive from a start with parallel spins.", "Band gap (r²SCAN): 4.57 eV, indirect, from H to a point near k = (0.53, 0, 0). At their nearest, the two edges' k-points lie 0.28 Å⁻¹ apart. The least direct gap is 4.63 eV, at a point near k = (0.81, 0, 0). Here k is in the reciprocal axes of the conventional cell.", "Band gap in r²SCAN, with spin–orbit coupling: 3.97 eV, against 4.57 eV without it. The edges weren't searched for, so the gap with it may be narrower. With it the least direct gap is 4.02 eV.", "In r²SCAN the coupling raises the formation energy by 0.106 eV per atom, to −2.073."]}, "run_times": {"this_calculation": ["The learned potential PET-MAD, first guess at the structure, which DFT may not use (38 atoms): 10 s on 4 vCPUs (AMD EPYC).", "r²SCAN single point, 3 runs (38 atoms): from 13 s (3×3×3 k-mesh) to 77 s (3×3×3 k-mesh, spin-polarised) on 4 vCPUs, summing to 2.0 min.", "r²SCAN relaxation (38 atoms, 3×3×3 k-mesh, 5 steps): 62 s on 4 vCPUs (Intel Xeon 6975P-C).", "r²SCAN single point with band energies, 2 runs (38 atoms, 3×3×3 k-mesh): 2.3 min (bands at 22 k-points) and 3.2 min (bands at 19 k-points) on 4 vCPUs.", "r²SCAN single point with band energies (38 atoms, 3×3×3 k-mesh, bands at 22 k-points): 4 s on one H100 GPU.", "r²SCAN single point with band energies (38 atoms, 3×3×3 k-mesh, bands at 23 k-points): 20 s on 16 vCPUs (AMD EPYC).", "r²SCAN+SOC single point with band energies (38 atoms, 3×3×3 k-mesh, bands at 10 k-points): 7 s on one H100 GPU.", "r²SCAN+SOC single point with band energies (38 atoms, 3×3×3 k-mesh, bands at 10 k-points): 3.9 min on 16 vCPUs (Intel Xeon).", "Together these used 1.7 vCPU-hours and 11 s of an H100."]}}